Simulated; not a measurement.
{"formula": "Ca4MgNi3Si8O24", "space_group": "C2", "property": "refractive index and optical absorption", "method": {"name": "r²SCAN+U by independent particles, moved to HSE06's gap, without excitons, local fields, phonons or spin–orbit coupling", "program": "dft", "known_error": "We have no test on magnets, and in our tests on 54 other crystals with direct gaps over 1.2 eV, it missed the refractive index measured below the gap by 3% on average."}, "notes": ["In a magnet one shift for all transitions is crude, and those within an ion's own shell, which colour many such crystals, are missing.", "The onsets share the error of HSE06's gap. In our tests on 44 magnetic insulators of 3d metals, HSE06 missed the measured gap, mostly an edge of absorption, by 0.7 eV on average, and was usually too wide.", "The remaining notes are on the crystal's structure and ground state.", "In our tests on oxides of divalent Mn or Ni, the gap in r²SCAN with a U was mostly too narrow, by up to 1.8 eV.", "r²SCAN+U can choose the wrong magnetic order, or give one to a crystal that really has none."], "values": {"refractive_index_at_long_wavelengths": 1.7, "electronic_permittivity": 2.89, "refractive_index_at_589_nm": 1.72, "refractive_index_at_589_nm_by_polarisation": {"at 35° from c": 1.7, "along b": 1.72, "at 51° from a": 1.73}, "birefringence_at_long_wavelengths": 0.033, "birefringence_at_589_nm": 0.034, "abbe_number": 68, "onset_of_direct_absorption_at_1_per_μm_eV": 6.08, "onset_above_band_gap_eV": 0.04, "onset_of_direct_absorption_at_10_per_μm_eV": 7.23, "direct_absorption_at_589_nm_per_μm": 0, "efficiency_of_an_ideal_solar_cell_0.5_μm_thick_by_direct_absorption_percent": 0.0}, "structure": {"cell": {"a": 9.764, "b": 8.893, "c": 10.487, "beta": 105.93}, "sites": [["Ca", "2a", 0, 0.0013, 0], ["Ca", "2b", 0, 0.0004, 0.5], ["Ca", "4c", 0.001, 0.4039, 0.7484], ["Mg", "2a", 0, 0.6121, 0], ["Ni", "2b", 0, 0.6123, 0.5], ["Ni", "4c", 0.0001, 0.7937, 0.7501], ["Si", "4c", 0.2133, 0.1093, 0.7604], ["Si", "4c", 0.2129, 0.11, 0.2606], ["Si", "4c", 0.2131, 0.2958, 0.5109], ["Si", "4c", 0.2128, 0.2965, 0.0103], ["O", "4c", 0.1161, 0.616, 0.6965], ["O", "4c", 0.1159, 0.7897, 0.4464], ["O", "4c", 0.1163, 0.7901, 0.9469], ["O", "4c", 0.1159, 0.6149, 0.1962], ["O", "4c", 0.138, 0.4536, 0.9648], ["O", "4c", 0.1397, 0.4539, 0.4654], ["O", "4c", 0.1397, 0.9518, 0.215], ["O", "4c", 0.1394, 0.9516, 0.7145], ["O", "4c", 0.1487, 0.1846, 0.3779], ["O", "4c", 0.1489, 0.1843, 0.8776], ["O", "4c", 0.1489, 0.2211, 0.1277], ["O", "4c", 0.1487, 0.2211, 0.6279]], "relaxed_in": "r²SCAN+U (U = 2.4 eV on Ni)", "starting_structure": "a calculated one from the Materials Project"}, "ground_state": {"method": "r²SCAN+U", "program": "dft", "energy_above_hull_meV_per_atom": 0, "magnetic_order": "antiferromagnetic"}, "notes_on_the_results": {"notes": ["Every transition is moved up by 1.27 eV, which makes the least direct gap 6.06 eV, as in HSE06. That is also its band gap, to within 0.02 eV. The calculated cell, of 80 atoms, is nearly 4 copies of a smaller one, whose bands it folds together, so the least direct gap here may be an indirect gap of that smaller cell.", "The transition across r²SCAN+U's least direct gap is weak: its Kane energy 2|p|²/m is 0.04 eV, as a mean over polarisations. That is summed over the 3 transitions within about 0.03 eV of the lowest. The first transition at that point whose mean Kane energy is 1 eV or more lies 2.07 eV higher.", "The polarisations' onsets lie close together: their spread, from where one reaches 1 per μm to where all do, is 0.06 eV.", "Up to 13 eV, the mean ε₂, smoothed by 0.1 eV, has a peak of 3.5 at 11.3 eV."]}, "run_times": {"this_property": ["HSE06 single point with band energies (80 atoms, 6 k-points, bands at 6 k-points, spin-polarised): 2.1 min on 32 vCPUs (AMD EPYC).", "r²SCAN+U single point with independent-particle optics (80 atoms, 48 k-points, 12-point k-mesh for the optics, 554 bands, k·p interpolation between the k-points, spin-polarised): 5.6 min on 16 vCPUs (AMD EPYC).", "r²SCAN+U single point with independent-particle optics (80 atoms, 48 k-points, 1 k-point for the optics, 205 empty bands, spin-polarised): 7.9 min on 16 vCPUs (AMD EPYC).", "Together these used 4.8 vCPU-hours."]}}